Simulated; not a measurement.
{"step": "SiH3Cl* → SiH2Cl* + H*", "covered_by": "Si*, 3 in the cell, or 2.6 a nm²", "face": "NiSi(111)", "about": "Part of a network of reactions for the thermal atomic layer deposition of NiSi on itself. The slab was cut from the crystal at rev-vdW-DF2's lattice (a = 5.156, b = 3.364, c = 5.600 Å), and is 8.2 Å thick, with its lowest 57% of atoms held and Ni and Si outermost. In rev-vdW-DF2 it had the lowest surface energy, by only 1 to 3%, of 39 endings of 9 low-index faces that aren't polar, each in its smallest cell, at chemical potentials midway between those of the film's equilibria with its two neighbouring solids. In rev-vdW-DF2's tests of this slab with Cl, CO and an adatom, a finer k-mesh than the energies' moved an energy of adsorption by up to 0.01 eV (0.8%), a wider cell (where the site was the same) by 0.009 eV (0.7%), and more held layers by 0.03 eV (2.3%), where the percentages are of those energies' mean size.", "method": "Plane-wave PAW DFT in our DFT code. rev-vdW-DF2 made the structures and vibrations, from starts that learned potentials proposed, and r²SCAN+rVV10, optB88-vdW and RPBE are single points on those structures. optB88-vdW is close kin to rev-vdW-DF2, so their agreement shows little. RPBE has no dispersion, so it binds large fragments too weakly, to the slab and to each other. A star marks what is adsorbed. Energies are electronic, with no zero-point energy unless they say so. PET-MAD ran with D3 dispersion. The slab is Ni42Si48, with its lowest 51 atoms held, in a cell of 1.16 nm² by 25 Å, with a dipole correction. Its k-mesh is 2×2 shifted for structures and 3×3 shifted for energies, which are extrapolated from a Gaussian smearing of 0.2 eV. Each energy had a search for lower electronic states. rev-vdW-DF2's also tested for a magnet, and the other methods have spin only where it found one. In a bond or a structure the slab's atoms are marked (s) and the layer's (l), and z is from the slab's highest atom under the layer alone. Atoms count as bonded within 1.22 times the sum of their covalent radii plus 0.1 Å, and hollows of different stacking aren't told apart. Wavenumbers are with the slab held still, so by the reduced mass the stretch of a bond to one of its atoms is too low, by up to about half where that atom is much the lighter. The layer is held still too, so the stretch of a heavy atom's bond to one of its light atoms can be several times too low. The layer serves as the surface. Its atoms stay near their places in the lowest arrangement found in which all touch the slab, and none of the slab's moves by over about 1.8 Å. Each energy is taken against that layer alone. Whatever the equation names is added to the whole layer. Whether such a layer would form, or last at a process's temperature, isn't tested here. Each reactant and product is at its lowest found, in a cell of its own with the whole layer. But SiH3Cl* was sought by landing the free molecule, so a lower form may lie behind a barrier. A path may pass through such a form, and the values still count from the given one.", "the_layer_alone_in_rev-vdW-DF2": {"copies_by_their_bonds": {"Si to 2 Ni and 3 Si": 3}}, "search": "The learned potential PET-MAD began 18 scans and 40 guesses with the bonds half made, and refined the lowest. DFT tried 3 of its lowest paths, and a lower one may exist. Moves between sites are taken to be faster than the step.", "known_errors": ["Against 15 barriers of small molecules on Ru, Rh, Ir and NiAl, derived from measurements (three are those of functionals that match molecular beams, one of them RPBE), the mean absolute error was 0.41 eV (46% of the mean size) in rev-vdW-DF2, 0.50 (55%) in r²SCAN+rVV10, 0.35 (39%) in optB88-vdW and 0.16 (18%) in RPBE. On average rev-vdW-DF2 put the 7 from the gas 0.56 eV (77%) too low, the 5 splittings on the surface 0.29 eV (31%) too low and the 3 recombinations 0.28 eV (22%) too high. In rev-vdW-DF2, 29 differences between them of over 0.2 eV (0.87 on average) were 58% off, and 86% had the right sign. So rev-vdW-DF2 missed our pass mark (0.2 eV and 25%, with differences under 50% off and 85% right in sign). RPBE met it. Trends between faces are barely tested. No measured case had a halogen, a precursor or a large ligand, or was on Mo or a silicide.", "That check is of clean faces. Among spectators only two values were checked, water's binding among O on Ru and CO's barrier to burning among O on Rh (with 0.44 of a layer, against the measured 0.5), and the mean absolute error was 0.18 eV (20% of the mean size) in rev-vdW-DF2, 0.33 (37%) in r²SCAN+rVV10, 0.18 (21%) in optB88-vdW and 0.27 (30%) in RPBE. These are too few for a pass.", "A lower arrangement may exist. A fragment that is no step's reactant has seldom had such a start.", "Of 161 random states and tops on covered faces, a search twice as long from another seed found one lower by over 0.1 eV for 29 (18%), by 1.12 eV at most, and only a higher one for 25. It found one for 1 of the 2 that had none.", "In 14 random cases with no spin in the narrower cells, VASP's r²SCAN+rVV10 gave the saddles' heights over their two ends within 0.008 eV of this program's on average (1.0% of their mean size), and 0.04 eV at worst."], "outcome": "The top is a saddle that was converged on DFT's forces, with a negative curvature along its mode. DFT relaxations from its two sides gave the structures before and after it. Those could stop at 0.05 eV/Å, so either may be a shelf and no true minimum.", "top_above_the_reactants_eV": {"covered": {"rev-vdW-DF2": 0.29, "r²SCAN+rVV10": 0.29, "optB88-vdW": 0.38, "RPBE": 0.5, "range": "0.21 eV, 58% of their mean size (0.09 eV without RPBE)"}, "clean": {"rev-vdW-DF2": 0.17, "r²SCAN+rVV10": 0.14, "optB88-vdW": 0.22, "RPBE": 0.27}}, "top_above_the_free_molecule_eV": {"covered": {"rev-vdW-DF2": -0.05, "r²SCAN+rVV10": -0.05, "optB88-vdW": -0.03, "RPBE": 0.66, "range": "0.71 eV, 359% of their mean size (0.02 eV without RPBE)", "signs": "differ, but only by RPBE's"}, "clean": {"rev-vdW-DF2": -0.18, "r²SCAN+rVV10": -0.23, "optB88-vdW": -0.19, "RPBE": 0.45}}, "top_above_the_products_eV": {"covered": {"rev-vdW-DF2": 1.0, "r²SCAN+rVV10": 1.16, "optB88-vdW": 1.06, "RPBE": 1.21, "range": "0.21 eV, 19% of their mean size (0.16 eV without RPBE)"}, "clean": {"rev-vdW-DF2": 1.43, "r²SCAN+rVV10": 1.61, "optB88-vdW": 1.47, "RPBE": 1.48}}, "reaction_energy_eV": {"covered": {"rev-vdW-DF2": -0.72, "r²SCAN+rVV10": -0.87, "optB88-vdW": -0.68, "RPBE": -0.7, "range": "0.19 eV, 26% of their mean size (0.19 eV without RPBE)", "signs": "agree"}, "clean": {"rev-vdW-DF2": -1.26, "r²SCAN+rVV10": -1.47, "optB88-vdW": -1.24, "RPBE": -1.21}}, "rise_of_the_top_from_the_clean_face_eV": {"rev-vdW-DF2": 0.13, "r²SCAN+rVV10": 0.18, "optB88-vdW": 0.15, "RPBE": 0.22, "range": "0.09 eV, 53% of their mean size (0.05 eV without RPBE)", "signs": "agree"}, "rates": {"about": "By transition-state theory, at kT/h over the highest in free energy of the top and the two sides, with no tunnelling, diffusion or count of equivalent paths. Where two fragments meet, a constant is per site, and is to be multiplied by both coverages. The adsorbate's atoms vibrate harmonically on a rigid slab, with imaginary modes and those under 50 cm⁻¹ raised to that, which understates the entropy of what is loosely bound. They leave out the layer's own vibrations and the entropy of its arrangements.", "°C": [200, 300, 400], "forward": {"rev-vdW-DF2_zero_point_change_to_the_top_eV": -0.03, "rev-vdW-DF2_prefactor_over_the_top_at_300_°C_per_s": "2.7e+11", "log10_rate_constant_per_s": {"rev-vdW-DF2": [8.7, 9.2, 9.5], "r²SCAN+rVV10": [8.7, 9.2, 9.5], "optB88-vdW": [7.8, 8.4, 8.8], "RPBE": [6.4, 7.3, 7.9], "range": [2.3, 1.9, 1.6], "range_without_RPBE": [0.9, 0.8, 0.7]}}, "backward": {"rev-vdW-DF2_zero_point_change_to_the_top_eV": -0.02, "rev-vdW-DF2_prefactor_over_the_top_at_300_°C_per_s": "3.5e+12", "log10_rate_constant_per_s": {"rev-vdW-DF2": [2.0, 3.9, 5.2], "r²SCAN+rVV10": [0.3, 2.5, 4.0], "optB88-vdW": [1.4, 3.4, 4.7], "RPBE": [-0.1, 2.1, 3.6], "range": [2.1, 1.8, 1.6], "range_without_RPBE": [1.7, 1.4, 1.2]}}, "from_the_gas": {"about": "Of an ideal gas that is trapped at every collision, and then either leaves or takes this step, on 15 sites a nm².", "collisions_per_site_and_s_at_10_Pa": [9900.0, 9000.0, 8300.0], "log10_chance_per_collision": {"rev-vdW-DF2": [-3.2, -3.1, -3.1], "r²SCAN+rVV10": [-3.1, -3.1, -3.0], "optB88-vdW": [-3.3, -3.3, -3.2], "RPBE": [-10.8, -9.4, -8.4], "range": [7.7, 6.3, 5.4], "range_without_RPBE": [0.2, 0.2, 0.2]}}}, "in_rev-vdW-DF2": {"apart": {"SiH3Cl*": "no bond to the slab", "H*": "H to 1 Si", "SiH2Cl*": "Si to 1 Si"}, "along_the_path": {"before": {"eV_against_the_top_on_the_structures_mesh": -0.3, "parting_Si1–H3_Å": 1.49, "bonded": "no bond to the slab"}, "top": {"eV_against_the_top_on_the_structures_mesh": 0.0, "parting_Si1–H3_Å": 1.68, "bonded": "Si to 1 Ni; H to 1 Ni"}, "after": {"eV_against_the_top_on_the_structures_mesh": -0.51, "parting_Si1–H3_Å": 3.71, "bonded": "Si to 1 Ni; H to 1 Ni and 1 Si"}}, "at_the_top": {"bonds_to_the_slab_Å": {"Si1–Ni(s)": [2.51], "H3–Ni(s)": [1.56]}, "own_bonds_Å": {"Si1–H2": 1.49, "Si1–H3": 1.68, "Si1–H4": 1.49, "Si1–Cl5": 2.09}, "bader_charge_e": -0.06, "bader_charges_e": {"Si1": 2.43, "H2": -0.63, "H3": -0.48, "H4": -0.63, "Cl5": -0.75}, "work_function_eV": {"the_layer_alone": 4.85, "with_it": 4.81}, "wavenumbers_cm-1": "95i 33 43 92 130 418 486 509 649 761 892 972 1619 2135 2164", "structure_Å": "Si1 0.00 0.00 2.32; H2 0.75 0.81 3.33; H3 -0.14 1.31 1.27; H4 0.53 -1.39 2.31; Cl5 -1.97 -0.12 2.99; Ni(s) 0.14 0.62 -0.11"}}, "notes": ["SiH3Cl* is taken as it lands from the gas, with no full bond from its Si to the slab. A form with one may be much lower, and may be the one in which it lands on another face.", "On the clean face, the saddle's mode hardly changes the reacting Si–H distance, so it's mainly another motion, such as a turn, a slide or an approach to the slab.", "The two faces' tops are bound in unlike ways, so their difference includes a change of path.", "In RPBE the reactant lies above the free molecule at this structure, so barriers and rates from that state mean little there."], "run_times": ["a search for a fragment's layers with the learned potential PET-MAD (111 atoms): 1,681 s on 16 vCPUs (AMD EPYC).", "anneals by molecular dynamics, and relaxations with a learned potential, and not DFT (93 atoms): 109 s on one shared H100.", "relaxations with a learned potential, and not DFT (93 atoms): 1 s on one shared H100.", "rev-vdW-DF2 relaxation of a slab in our DFT code, 3 runs (93 atoms): 56 to 119 s each on 16 vCPUs (AMD EPYC, Intel Xeon).", "rev-vdW-DF2 single point on a slab in our DFT code, with a search for lower electronic states, 3 runs (93 to 98 atoms): 19 to 361 s each on 16 vCPUs (AMD EPYC, Intel Xeon).", "a search for a fragment's poses with the learned potential PET-MAD (98 atoms): 332 s on 16 vCPUs (Intel Xeon).", "a search for a step's saddles with the learned potential PET-MAD (98 atoms): 1,120 s on 16 vCPUs (Intel Xeon).", "rev-vdW-DF2 search for a saddle and its ends in our DFT code, with the learned potential PET-MAD choosing the steps (98 atoms): 2,704 s on 16 vCPUs (Intel Xeon).", "r²SCAN+rVV10 single point on a slab in our DFT code, with a search for lower electronic states, 2 runs (93 to 98 atoms): 116 to 270 s each on 16 vCPUs (AMD EPYC).", "optB88-vdW single point on a slab in our DFT code, with a search for lower electronic states, 2 runs (93 to 98 atoms): 39 to 53 s each on 16 vCPUs (AMD EPYC).", "RPBE single point on a slab in our DFT code, with a search for lower electronic states, 2 runs (93 to 98 atoms): 47 to 92 s each on 16 vCPUs (AMD EPYC, Intel Xeon).", "rev-vdW-DF2 force constants of an adsorbate by finite differences in our DFT code (98 atoms): 431 s on 16 vCPUs (AMD EPYC)."]}